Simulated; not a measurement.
{"material": "amorphous Hf₀.₈Zr₀.₂O₁.₇₁N₀.₁₉ on GaN", "family": "amorphous insulators on GaN and silicon carbide", "design": {"channel": "GaN", "host": "Hf", "guest": "Zr", "share": 0.2, "nitrogen": 0.1}, "what": "one periodic stack of amorphous Hf₀.₈Zr₀.₂O₁.₇₁N₀.₁₉ and GaN(0001), with two interfaces", "formula": "Ga120Hf29Zr7H18N128O69", "method": "Quenched from the melt with the learned potential PET-MAD, and partly relaxed in r²SCAN with the channel's inner planes held. The barriers use this stack's line-up, HSE06 edges for the channel, and dielectric-dependent PBE0 edges for the vibrating glass. The channel is two mirrored halves, whose backs are capped with hydrogen and face each other across a gap.", "check_against_measurements": {"summary": "Barriers for holes were compared with 18 photoemission values from three groups, mostly of simple oxides on GaN. A change of insulator within one group's values was 0.63 eV off, against 1.03 eV for predicting no change, but among the metal oxides alone it was hardly better than predicting no change. Barriers for electrons failed the same check (1.6 eV off, no better than no change), and oxynitrides, the interface's own dipole and the other properties are unchecked.", "properties": {"barrier for holes": {"bar": "missed, with an error in a change of 0.63 eV, where 0.5 was allowed and predicting no change gives 1.03", "least_change_taken_as_resolved": "0.65 eV"}}, "failed": {"barrier for electrons": "an error in a change of 1.63 eV, against a bar of 0.50 and 1.60 for predicting no change"}}, "known_limit": "Against 12 measured cases on GaN and SiC, ten of this method's conduction edges were within about 0.8 eV, as often high as low. MgO's was about 3 eV too low, and that of an oxide of Al and Ti 1.5 eV too high. So a change in the barrier for electrons between insulators was no better than predicting none.", "caveats": ["By our own rule, a cell is partly crystallised if its cations' strongest Bragg peak is over half a perfect crystal's. Glassy ones have 0.15 to 0.4 of it, and some lie between.", "The hybrid's gaps of these glasses can miss those of real films by about 2 eV either way. Silica's is 9.9 eV against a measured 8.9 (Afanas'ev and Stesmans, 2000), and MgO's barriers on GaN are 2.3 eV for holes and 0.1 for electrons, against a measured 1.2 and 2.8 (Supardan and colleagues, 2019)."], "against_photoemission": "This very pair wasn't compared. In the check's HfO₂ on GaN, the barrier for holes is 0.31 eV above the median of 2 series of measurements (whose values span 1.3 eV). Nitrogen moves the valence edge, and this design may miss by another amount.", "quench_ps": 13.8, "partly_crystallised": false, "strongest_bragg_peak_of_the_cations": 0.354, "barriers_ev": {"electrons": 1.552, "holes": 0.579}, "r2scan_gap_at_one_k_point_ev": 2.111, "largest_force_left_ev_angstrom": 0.106, "structure_from_learned_potential": {"lattice_angstrom": [[9.567, 5.524, 0.0], [-9.567, 5.524, 0.0], [0.0, 0.0, 44.559]], "sites_fractional": [["Ga", 0.9938, 0.4925, 0.6297], ["Ga", 0.1608, 0.8275, 0.628], ["Ga", 0.9951, 0.9936, 0.6301], ["Ga", 0.1623, 0.3289, 0.6301], ["Ga", 0.3312, 0.6641, 0.6283], ["Ga", 0.3262, 0.1625, 0.63], ["Ga", 0.4936, 0.4953, 0.6308], ["Ga", 0.666, 0.8339, 0.6302], ["Ga", 0.4977, 0.9987, 0.6299], ["Ga", 0.6604, 0.3301, 0.6288], ["Ga", 0.8304, 0.6599, 0.6325], ["Ga", 0.8293, 0.1658, 0.6268], ["N", 0.1622, 0.6608, 0.6155], ["N", 0.3291, 0.9967, 0.6155], ["N", 0.161, 0.1628, 0.6157], ["N", 0.3281, 0.4958, 0.6156], ["N", 0.4986, 0.8322, 0.6151], ["N", 0.4922, 0.3298, 0.6151], ["N", 0.664, 0.6643, 0.6169], ["N", 0.8311, 0.9977, 0.6154], ["N", 0.6613, 0.1644, 0.6144], ["N", 0.8291, 0.4945, 0.6151], ["N", 0.9937, 0.826, 0.6153], ["N", 0.9991, 0.3303, 0.6147], ["Ga", 0.1659, 0.6657, 0.5713], ["Ga", 0.3331, 0.0, 0.5715], ["Ga", 0.166, 0.1662, 0.5717], ["Ga", 0.3329, 0.4991, 0.5715], ["Ga", 0.5004, 0.8336, 0.5713], ["Ga", 0.4988, 0.333, 0.5715], ["Ga", 0.6668, 0.6663, 0.5725], ["Ga", 0.8332, 0.9991, 0.5713], ["Ga", 0.6656, 0.1666, 0.5709], ["Ga", 0.8329, 0.4997, 0.5716], ["Ga", 0.9985, 0.8319, 0.5716], ["Ga", 0.0007, 0.3336, 0.5711], ["N", 0.0, 0.5, 0.557], ["N", 0.1667, 0.8333, 0.557], ["N", 0.0, 0.0, 0.557], ["N", 0.1667, 0.3333, 0.557], ["N", 0.3333, 0.6667, 0.557], ["N", 0.3333, 0.1667, 0.557], ["N", 0.5, 0.5, 0.557], ["N", 0.6667, 0.8333, 0.557], ["N", 0.5, 0.0, 0.557], ["N", 0.6667, 0.3333, 0.557], ["N", 0.8333, 0.6667, 0.557], ["N", 0.8333, 0.1667, 0.557], ["Ga", 0.0, 0.5, 0.5131], ["Ga", 0.1667, 0.8333, 0.5131], ["Ga", 0.0, 0.0, 0.5131], ["Ga", 0.1667, 0.3333, 0.5131], ["Ga", 0.3333, 0.6667, 0.5131], ["Ga", 0.3333, 0.1667, 0.5131], ["Ga", 0.5, 0.5, 0.5131], ["Ga", 0.6667, 0.8333, 0.5131], ["Ga", 0.5, 0.0, 0.5131], ["Ga", 0.6667, 0.3333, 0.5131], ["Ga", 0.8333, 0.6667, 0.5131], ["Ga", 0.8333, 0.1667, 0.5131], ["N", 0.1667, 0.6667, 0.4987], ["N", 0.3333, 1.0, 0.4987], ["N", 0.1667, 0.1667, 0.4987], ["N", 0.3333, 0.5, 0.4987], ["N", 0.5, 0.8333, 0.4987], ["N", 0.5, 0.3333, 0.4987], ["N", 0.6667, 0.6667, 0.4987], ["N", 0.8333, 1.0, 0.4987], ["N", 0.6667, 0.1667, 0.4987], ["N", 0.8333, 0.5, 0.4987], ["N", 0.0, 0.8333, 0.4987], ["N", 1.0, 0.3333, 0.4987], ["Ga", 0.1667, 0.6667, 0.4548], ["Ga", 0.3333, 1.0, 0.4548], ["Ga", 0.1667, 0.1667, 0.4548], ["Ga", 0.3333, 0.5, 0.4548], ["Ga", 0.5, 0.8333, 0.4548], ["Ga", 0.5, 0.3333, 0.4548], ["Ga", 0.6667, 0.6667, 0.4548], ["Ga", 0.8333, 1.0, 0.4548], ["Ga", 0.6667, 0.1667, 0.4548], ["Ga", 0.8333, 0.5, 0.4548], ["Ga", 0.0, 0.8333, 0.4548], ["Ga", 1.0, 0.3333, 0.4548], ["N", 0.0, 0.5, 0.4404], ["N", 0.1667, 0.8333, 0.4404], ["N", 0.0, 0.0, 0.4404], ["N", 0.1667, 0.3333, 0.4404], ["N", 0.3333, 0.6667, 0.4404], ["N", 0.3333, 0.1667, 0.4404], ["N", 0.5, 0.5, 0.4404], ["N", 0.6667, 0.8333, 0.4404], ["N", 0.5, 0.0, 0.4404], ["N", 0.6667, 0.3333, 0.4404], ["N", 0.8333, 0.6667, 0.4404], ["N", 0.8333, 0.1667, 0.4404], ["Ga", 0.0, 0.5, 0.3965], ["Ga", 0.1667, 0.8333, 0.3965], ["Ga", 0.0, 0.0, 0.3965], ["Ga", 0.1667, 0.3333, 0.3965], ["Ga", 0.3333, 0.6667, 0.3965], ["Ga", 0.3333, 0.1667, 0.3965], ["Ga", 0.5, 0.5, 0.3965], ["Ga", 0.6667, 0.8333, 0.3965], ["Ga", 0.5, 0.0, 0.3965], ["Ga", 0.6667, 0.3333, 0.3965], ["Ga", 0.8333, 0.6667, 0.3965], ["Ga", 0.8333, 0.1667, 0.3965], ["N", 0.1667, 0.6667, 0.3822], ["N", 0.3333, 1.0, 0.3822], ["N", 0.1667, 0.1667, 0.3822], ["N", 0.3333, 0.5, 0.3822], ["N", 0.5, 0.8333, 0.3822], ["N", 0.5, 0.3333, 0.3822], ["N", 0.6667, 0.6667, 0.3822], ["N", 0.8333, 1.0, 0.3822], ["N", 0.6667, 0.1667, 0.3822], ["N", 0.8333, 0.5, 0.3822], ["N", 0.0, 0.8333, 0.3822], ["N", 1.0, 0.3333, 0.3822], ["H", 0.3333, 1.0, 0.3593], ["H", 0.1667, 0.1667, 0.3593], ["H", 0.3333, 0.5, 0.3593], ["H", 0.5, 0.8333, 0.3593], ["H", 0.6667, 0.6667, 0.3593], ["H", 0.6667, 0.1667, 0.3593], ["H", 0.8333, 0.5, 0.3593], ["H", 0.0, 0.8333, 0.3593], ["H", 1.0, 0.3333, 0.3593], ["Ga", 0.0081, 0.5062, 0.9989], ["Ga", 0.1701, 0.8369, 0.0002], ["Ga", 0.0022, 0.0056, 0.0012], ["Ga", 0.1728, 0.3403, 0.9967], ["Ga", 0.3387, 0.6703, 0.999], ["Ga", 0.3355, 0.1721, 0.9981], ["Ga", 0.5041, 0.5019, 0.0001], ["Ga", 0.6729, 0.8367, 0.0041], ["Ga", 0.503, 0.0029, 0.0082], ["Ga", 0.6753, 0.34, 0.9998], ["Ga", 0.838, 0.6692, 0.9994], ["Ga", 0.8392, 0.1712, 0.0018], ["N", 0.1728, 0.6719, 0.014], ["N", 0.3368, 0.006, 0.0141], ["N", 0.1698, 0.1725, 0.0136], ["N", 0.3382, 0.5026, 0.0141], ["N", 0.5037, 0.8364, 0.0158], ["N", 0.5055, 0.3355, 0.0136], ["N", 0.671, 0.667, 0.0148], ["N", 0.8368, 0.0053, 0.0162], ["N", 0.6705, 0.1712, 0.0147], ["N", 0.8415, 0.5058, 0.0144], ["N", 0.0018, 0.8368, 0.0146], ["N", 0.0066, 0.3385, 0.0138], ["Ga", 0.1673, 0.6669, 0.0578], ["Ga", 0.3316, 0.001, 0.0589], ["Ga", 0.1672, 0.1684, 0.0576], ["Ga", 0.3334, 0.4995, 0.0577], ["Ga", 0.4995, 0.8315, 0.0597], ["Ga", 0.5005, 0.3335, 0.0577], ["Ga", 0.6673, 0.6654, 0.0586], ["Ga", 0.8346, 0.0011, 0.0593], ["Ga", 0.6689, 0.1692, 0.0593], ["Ga", 0.8353, 0.5014, 0.0581], ["Ga", 0.9995, 0.8333, 0.0582], ["Ga", 0.0026, 0.3351, 0.0578], ["N", 0.0, 0.5, 0.0726], ["N", 0.1667, 0.8333, 0.0726], ["N", 0.0, 0.0, 0.0726], ["N", 0.1667, 0.3333, 0.0726], ["N", 0.3333, 0.6667, 0.0726], ["N", 0.3333, 0.1667, 0.0726], ["N", 0.5, 0.5, 0.0726], ["N", 0.6667, 0.8333, 0.0726], ["N", 0.5, 0.0, 0.0726], ["N", 0.6667, 0.3333, 0.0726], ["N", 0.8333, 0.6667, 0.0726], ["N", 0.8333, 0.1667, 0.0726], ["Ga", 0.0, 0.5, 0.1166], ["Ga", 0.1667, 0.8333, 0.1166], ["Ga", 0.0, 0.0, 0.1166], ["Ga", 0.1667, 0.3333, 0.1166], ["Ga", 0.3333, 0.6667, 0.1166], ["Ga", 0.3333, 0.1667, 0.1166], ["Ga", 0.5, 0.5, 0.1166], ["Ga", 0.6667, 0.8333, 0.1166], ["Ga", 0.5, 0.0, 0.1166], ["Ga", 0.6667, 0.3333, 0.1166], ["Ga", 0.8333, 0.6667, 0.1166], ["Ga", 0.8333, 0.1667, 0.1166], ["N", 0.1667, 0.6667, 0.1309], ["N", 0.3333, 1.0, 0.1309], ["N", 0.1667, 0.1667, 0.1309], ["N", 0.3333, 0.5, 0.1309], ["N", 0.5, 0.8333, 0.1309], ["N", 0.5, 0.3333, 0.1309], ["N", 0.6667, 0.6667, 0.1309], ["N", 0.8333, 1.0, 0.1309], ["N", 0.6667, 0.1667, 0.1309], ["N", 0.8333, 0.5, 0.1309], ["N", 0.0, 0.8333, 0.1309], ["N", 1.0, 0.3333, 0.1309], ["Ga", 0.1667, 0.6667, 0.1749], ["Ga", 0.3333, 1.0, 0.1749], ["Ga", 0.1667, 0.1667, 0.1749], ["Ga", 0.3333, 0.5, 0.1749], ["Ga", 0.5, 0.8333, 0.1749], ["Ga", 0.5, 0.3333, 0.1749], ["Ga", 0.6667, 0.6667, 0.1749], ["Ga", 0.8333, 1.0, 0.1749], ["Ga", 0.6667, 0.1667, 0.1749], ["Ga", 0.8333, 0.5, 0.1749], ["Ga", 0.0, 0.8333, 0.1749], ["Ga", 1.0, 0.3333, 0.1749], ["N", 0.0, 0.5, 0.1892], ["N", 0.1667, 0.8333, 0.1892], ["N", 0.0, 0.0, 0.1892], ["N", 0.1667, 0.3333, 0.1892], ["N", 0.3333, 0.6667, 0.1892], ["N", 0.3333, 0.1667, 0.1892], ["N", 0.5, 0.5, 0.1892], ["N", 0.6667, 0.8333, 0.1892], ["N", 0.5, 0.0, 0.1892], ["N", 0.6667, 0.3333, 0.1892], ["N", 0.8333, 0.6667, 0.1892], ["N", 0.8333, 0.1667, 0.1892], ["Ga", 0.0, 0.5, 0.2331], ["Ga", 0.1667, 0.8333, 0.2331], ["Ga", 0.0, 0.0, 0.2331], ["Ga", 0.1667, 0.3333, 0.2331], ["Ga", 0.3333, 0.6667, 0.2331], ["Ga", 0.3333, 0.1667, 0.2331], ["Ga", 0.5, 0.5, 0.2331], ["Ga", 0.6667, 0.8333, 0.2331], ["Ga", 0.5, 0.0, 0.2331], ["Ga", 0.6667, 0.3333, 0.2331], ["Ga", 0.8333, 0.6667, 0.2331], ["Ga", 0.8333, 0.1667, 0.2331], ["N", 0.1667, 0.6667, 0.2475], ["N", 0.3333, 1.0, 0.2475], ["N", 0.1667, 0.1667, 0.2475], ["N", 0.3333, 0.5, 0.2475], ["N", 0.5, 0.8333, 0.2475], ["N", 0.5, 0.3333, 0.2475], ["N", 0.6667, 0.6667, 0.2475], ["N", 0.8333, 1.0, 0.2475], ["N", 0.6667, 0.1667, 0.2475], ["N", 0.8333, 0.5, 0.2475], ["N", 0.0, 0.8333, 0.2475], ["N", 1.0, 0.3333, 0.2475], ["H", 0.3333, 1.0, 0.2704], ["H", 0.1667, 0.1667, 0.2704], ["H", 0.3333, 0.5, 0.2704], ["H", 0.5, 0.8333, 0.2704], ["H", 0.6667, 0.6667, 0.2704], ["H", 0.6667, 0.1667, 0.2704], ["H", 0.8333, 0.5, 0.2704], ["H", 0.0, 0.8333, 0.2704], ["H", 1.0, 0.3333, 0.2704], ["O", 0.3294, 0.1923, 0.9579], ["O", 0.622, 0.451, 0.781], ["Zr", 0.4548, 0.8494, 0.8771], ["Hf", 0.6469, 0.4861, 0.6962], ["O", 0.9049, 0.6147, 0.8562], ["N", 0.1013, 0.8239, 0.82], ["Hf", 0.4496, 0.843, 0.762], ["O", 0.6047, 0.4466, 0.8437], ["Hf", 0.8652, 0.7811, 0.8748], ["Hf", 0.9858, 0.2978, 0.6986], ["Hf", 0.5243, 0.6893, 0.9366], ["O", 0.3487, 0.6583, 0.7826], ["Hf", 0.4411, 0.337, 0.8069], ["O", 0.3169, 0.8984, 0.7807], ["O", 0.1394, 0.5596, 0.8384], ["N", 0.363, 0.6764, 0.9579], ["O", 0.7149, 0.3617, 0.9594], ["O", 0.7504, 0.3826, 0.9038], ["O", 0.1612, 0.8587, 0.9601], ["O", 0.9741, 0.9946, 0.96], ["O", 0.5766, 0.0854, 0.8788], ["Hf", 0.0057, 0.8457, 0.9383], ["O", 0.9411, 0.053, 0.7876], ["O", 0.855, 0.1216, 0.7221], ["Hf", 0.4781, 0.1589, 0.6969], ["Hf", 0.1261, 0.9593, 0.698], ["Hf", 0.5845, 0.2712, 0.8712], ["O", 0.8289, 0.4452, 0.7954], ["O", 0.7848, 0.7501, 0.8325], ["O", 0.1744, 0.1297, 0.7222], ["O", 0.1431, 0.3966, 0.7925], ["N", 0.499, 0.0048, 0.6726], ["O", 0.7655, 0.3069, 0.8461], ["Hf", 0.1306, 0.1619, 0.7645], ["Hf", 0.783, 0.1521, 0.8622], ["Hf", 0.1864, 0.5137, 0.7521], ["O", 0.3048, 0.1483, 0.6724], ["O", 0.3486, 0.6816, 0.6706], ["O", 0.3367, 0.8876, 0.8465], ["Hf", 0.5054, 0.6699, 0.6946], ["O", 0.6338, 0.1727, 0.7239], ["Hf", 0.3175, 0.5538, 0.821], ["N", 0.6795, 0.6419, 0.8985], ["O", 0.6799, 0.8391, 0.9628], ["O", 0.4712, 0.3202, 0.7191], ["O", 0.9827, 0.2489, 0.8429], ["O", 0.9984, 0.97, 0.6705], ["N", 0.4757, 0.494, 0.6736], ["Zr", 0.6694, 0.4833, 0.929], ["O", 0.833, 0.2366, 0.7844], ["O", 0.8241, 0.1737, 0.6683], ["O", 0.5291, 0.5146, 0.9575], ["Hf", 0.9762, 0.4042, 0.8111], ["O", 0.0737, 0.5828, 0.7797], ["O", 0.66, 0.8506, 0.6729], ["O", 0.6323, 0.8268, 0.7743], ["O", 0.1521, 0.318, 0.6733], ["O", 0.32, 0.3077, 0.7721], ["Zr", 0.5049, 0.5246, 0.8737], ["O", 0.3138, 0.3814, 0.842], ["Hf", 0.9748, 0.9034, 0.8095], ["O", 0.0239, 0.4991, 0.9574], ["O", 0.1738, 0.1995, 0.8956], ["N", 0.8245, 0.6186, 0.6737], ["Zr", 0.6723, 0.2758, 0.7663], ["Zr", 0.1157, 0.7755, 0.767], ["Hf", 0.7846, 0.566, 0.8197], ["O", 0.8468, 0.716, 0.782], ["O", 0.6199, 0.3187, 0.6697], ["O", 0.8334, 0.1672, 0.9604], ["Hf", 0.2023, 0.559, 0.9266], ["Zr", 0.6438, 0.6463, 0.7694], ["O", 0.5152, 0.8506, 0.7191], ["O", 0.1644, 0.8163, 0.6708], ["O", 0.1947, 0.3659, 0.9551], ["O", 0.6041, 0.868, 0.9098], ["Hf", 0.3315, 0.8326, 0.6938], ["O", 0.3668, 0.5209, 0.9089], ["O", 0.1287, 0.3134, 0.7339], ["O", 0.6348, 0.6402, 0.7246], ["O", 0.0169, 0.4592, 0.7255], ["O", 0.3186, 0.9852, 0.7172], ["O", 0.6981, 0.9922, 0.8343], ["O", 0.1049, 0.9615, 0.7697], ["O", 0.0342, 0.7726, 0.7241], ["Hf", 0.8711, 0.3362, 0.9313], ["O", 0.3519, 0.5333, 0.724], ["O", 0.4863, 0.1893, 0.7895], ["O", 0.8347, 0.1535, 0.9052], ["O", 0.5899, 0.039, 0.7735], ["O", 0.4157, 0.1808, 0.844], ["Hf", 0.3015, 0.3359, 0.7049], ["O", 0.0401, 0.7973, 0.8958], ["Zr", 0.1291, 0.7199, 0.8608], ["Hf", 0.7492, 0.0281, 0.7916], ["Hf", 0.3068, 0.3074, 0.928], ["O", 0.9903, 0.4686, 0.671], ["O", 0.979, 0.9813, 0.8526], ["Hf", 0.1249, 0.1898, 0.8532], ["O", 0.0324, 0.4238, 0.904], ["O", 0.8907, 0.9124, 0.909], ["O", 0.1884, 0.1184, 0.8159], ["O", 0.2535, 0.7251, 0.7354], ["O", 0.8454, 0.6717, 0.9562], ["O", 0.447, 0.6753, 0.8551], ["O", 0.4934, 0.5538, 0.8036], ["Hf", 0.9479, 0.5839, 0.7019], ["Hf", 0.3064, 0.0081, 0.8162], ["N", 0.2692, 0.7269, 0.8962], ["Hf", 0.8055, 0.997, 0.9338], ["Hf", 0.6845, 0.0293, 0.6973], ["N", 0.492, 0.3576, 0.9013], ["O", 0.7758, 0.4668, 0.7269]]}, "structure_after_r2scan": {"lattice_angstrom": [[9.567, 5.524, 0.0], [-9.567, 5.524, 0.0], [0.0, 0.0, 44.559]], "sites_fractional": [["Ga", 0.9938, 0.4919, 0.6296], ["Ga", 0.1613, 0.8278, 0.6279], ["Ga", 0.9954, 0.9935, 0.63], ["Ga", 0.1628, 0.3285, 0.6307], ["Ga", 0.3309, 0.664, 0.6284], ["Ga", 0.3264, 0.1618, 0.63], ["Ga", 0.4934, 0.4953, 0.631], ["Ga", 0.6659, 0.8336, 0.6301], ["Ga", 0.4981, 0.9985, 0.63], ["Ga", 0.6605, 0.33, 0.6287], ["Ga", 0.8305, 0.6593, 0.6323], ["Ga", 0.8298, 0.1657, 0.6271], ["N", 0.1621, 0.6606, 0.6154], ["N", 0.3294, 0.9966, 0.6153], ["N", 0.1614, 0.163, 0.6157], ["N", 0.3275, 0.4955, 0.6157], ["N", 0.4986, 0.8317, 0.615], ["N", 0.4922, 0.3295, 0.6151], ["N", 0.664, 0.6643, 0.6168], ["N", 0.8312, 0.9977, 0.6153], ["N", 0.6623, 0.1647, 0.6145], ["N", 0.8292, 0.4938, 0.6149], ["N", 0.9943, 0.8263, 0.6152], ["N", 0.9998, 0.3298, 0.6148], ["Ga", 0.1659, 0.6657, 0.5714], ["Ga", 0.3333, 0.0001, 0.5715], ["Ga", 0.1661, 0.1664, 0.5718], ["Ga", 0.3327, 0.499, 0.5717], ["Ga", 0.5004, 0.8337, 0.5715], ["Ga", 0.4987, 0.333, 0.5716], ["Ga", 0.6667, 0.6663, 0.5725], ["Ga", 0.8331, 0.9991, 0.5715], ["Ga", 0.6656, 0.1666, 0.5711], ["Ga", 0.8329, 0.4997, 0.5716], ["Ga", 0.9985, 0.8319, 0.5716], ["Ga", 0.0009, 0.3335, 0.5713], ["N", 0.0, 0.5, 0.557], ["N", 0.1667, 0.8333, 0.557], ["N", 0.0, 0.0, 0.557], ["N", 0.1667, 0.3333, 0.557], ["N", 0.3333, 0.6667, 0.557], ["N", 0.3333, 0.1667, 0.557], ["N", 0.5, 0.5, 0.557], ["N", 0.6667, 0.8333, 0.557], ["N", 0.5, 0.0, 0.557], ["N", 0.6667, 0.3333, 0.557], ["N", 0.8333, 0.6667, 0.557], ["N", 0.8333, 0.1667, 0.557], ["Ga", 0.0, 0.5, 0.5131], ["Ga", 0.1667, 0.8333, 0.5131], ["Ga", 0.0, 0.0, 0.5131], ["Ga", 0.1667, 0.3333, 0.5131], ["Ga", 0.3333, 0.6667, 0.5131], ["Ga", 0.3333, 0.1667, 0.5131], ["Ga", 0.5, 0.5, 0.5131], ["Ga", 0.6667, 0.8333, 0.5131], ["Ga", 0.5, 0.0, 0.5131], ["Ga", 0.6667, 0.3333, 0.5131], ["Ga", 0.8333, 0.6667, 0.5131], ["Ga", 0.8333, 0.1667, 0.5131], ["N", 0.1667, 0.6667, 0.4987], ["N", 0.3333, 1.0, 0.4987], ["N", 0.1667, 0.1667, 0.4987], ["N", 0.3333, 0.5, 0.4987], ["N", 0.5, 0.8333, 0.4987], ["N", 0.5, 0.3333, 0.4987], ["N", 0.6667, 0.6667, 0.4987], ["N", 0.8333, 1.0, 0.4987], ["N", 0.6667, 0.1667, 0.4987], ["N", 0.8333, 0.5, 0.4987], ["N", 0.0, 0.8333, 0.4987], ["N", 1.0, 0.3333, 0.4987], ["Ga", 0.1667, 0.6667, 0.4548], ["Ga", 0.3333, 1.0, 0.4548], ["Ga", 0.1667, 0.1667, 0.4548], ["Ga", 0.3333, 0.5, 0.4548], ["Ga", 0.5, 0.8333, 0.4548], ["Ga", 0.5, 0.3333, 0.4548], ["Ga", 0.6667, 0.6667, 0.4548], ["Ga", 0.8333, 1.0, 0.4548], ["Ga", 0.6667, 0.1667, 0.4548], ["Ga", 0.8333, 0.5, 0.4548], ["Ga", 0.0, 0.8333, 0.4548], ["Ga", 1.0, 0.3333, 0.4548], ["N", 0.0, 0.5, 0.4404], ["N", 0.1667, 0.8333, 0.4404], ["N", 0.0, 0.0, 0.4404], ["N", 0.1667, 0.3333, 0.4404], ["N", 0.3333, 0.6667, 0.4404], ["N", 0.3333, 0.1667, 0.4404], ["N", 0.5, 0.5, 0.4404], ["N", 0.6667, 0.8333, 0.4404], ["N", 0.5, 0.0, 0.4404], ["N", 0.6667, 0.3333, 0.4404], ["N", 0.8333, 0.6667, 0.4404], ["N", 0.8333, 0.1667, 0.4404], ["Ga", 0.0, 0.5, 0.3965], ["Ga", 0.1667, 0.8333, 0.3965], ["Ga", 0.0, 0.0, 0.3965], ["Ga", 0.1667, 0.3333, 0.3965], ["Ga", 0.3333, 0.6667, 0.3965], ["Ga", 0.3333, 0.1667, 0.3965], ["Ga", 0.5, 0.5, 0.3965], ["Ga", 0.6667, 0.8333, 0.3965], ["Ga", 0.5, 0.0, 0.3965], ["Ga", 0.6667, 0.3333, 0.3965], ["Ga", 0.8333, 0.6667, 0.3965], ["Ga", 0.8333, 0.1667, 0.3965], ["N", 0.1667, 0.6667, 0.3822], ["N", 0.3333, 1.0, 0.3822], ["N", 0.1667, 0.1667, 0.3822], ["N", 0.3333, 0.5, 0.3822], ["N", 0.5, 0.8333, 0.3822], ["N", 0.5, 0.3333, 0.3822], ["N", 0.6667, 0.6667, 0.3822], ["N", 0.8333, 1.0, 0.3822], ["N", 0.6667, 0.1667, 0.3822], ["N", 0.8333, 0.5, 0.3822], ["N", 0.0, 0.8333, 0.3822], ["N", 1.0, 0.3333, 0.3822], ["H", 0.3333, 1.0, 0.3593], ["H", 0.1667, 0.1667, 0.3593], ["H", 0.3333, 0.5, 0.3593], ["H", 0.5, 0.8333, 0.3593], ["H", 0.6667, 0.6667, 0.3593], ["H", 0.6667, 0.1667, 0.3593], ["H", 0.8333, 0.5, 0.3593], ["H", 0.0, 0.8333, 0.3593], ["H", 1.0, 0.3333, 0.3593], ["Ga", 0.0075, 0.5061, 0.9987], ["Ga", 0.1698, 0.8371, 0.9996], ["Ga", 0.0022, 0.0057, 0.0007], ["Ga", 0.1724, 0.3406, 0.9965], ["Ga", 0.3384, 0.6704, 0.9983], ["Ga", 0.3352, 0.1726, 0.9975], ["Ga", 0.5041, 0.5023, 0.9997], ["Ga", 0.6731, 0.8372, 0.0037], ["Ga", 0.5029, 0.003, 0.0076], ["Ga", 0.6752, 0.3403, 0.9995], ["Ga", 0.8379, 0.6695, 0.999], ["Ga", 0.8391, 0.1711, 0.0015], ["N", 0.1727, 0.6722, 0.0138], ["N", 0.3365, 0.0064, 0.0138], ["N", 0.1697, 0.1728, 0.0134], ["N", 0.3382, 0.5029, 0.0139], ["N", 0.504, 0.8368, 0.0156], ["N", 0.5052, 0.3357, 0.0134], ["N", 0.6712, 0.6676, 0.0147], ["N", 0.8371, 0.0055, 0.0161], ["N", 0.6706, 0.1714, 0.0147], ["N", 0.8415, 0.5063, 0.0143], ["N", 0.0018, 0.8371, 0.0144], ["N", 0.0064, 0.3387, 0.0138], ["Ga", 0.1672, 0.667, 0.0576], ["Ga", 0.3315, 0.001, 0.0585], ["Ga", 0.1671, 0.1685, 0.0573], ["Ga", 0.3334, 0.4995, 0.0575], ["Ga", 0.4995, 0.8316, 0.0594], ["Ga", 0.5004, 0.3336, 0.0575], ["Ga", 0.6674, 0.6654, 0.0584], ["Ga", 0.8347, 0.0012, 0.0591], ["Ga", 0.6689, 0.1692, 0.0591], ["Ga", 0.8353, 0.5017, 0.0579], ["Ga", 0.9994, 0.8333, 0.0579], ["Ga", 0.0026, 0.3351, 0.0576], ["N", 0.0, 0.5, 0.0726], ["N", 0.1667, 0.8333, 0.0726], ["N", 0.0, 0.0, 0.0726], ["N", 0.1667, 0.3333, 0.0726], ["N", 0.3333, 0.6667, 0.0726], ["N", 0.3333, 0.1667, 0.0726], ["N", 0.5, 0.5, 0.0726], ["N", 0.6667, 0.8333, 0.0726], ["N", 0.5, 0.0, 0.0726], ["N", 0.6667, 0.3333, 0.0726], ["N", 0.8333, 0.6667, 0.0726], ["N", 0.8333, 0.1667, 0.0726], ["Ga", 0.0, 0.5, 0.1166], ["Ga", 0.1667, 0.8333, 0.1166], ["Ga", 0.0, 0.0, 0.1166], ["Ga", 0.1667, 0.3333, 0.1166], ["Ga", 0.3333, 0.6667, 0.1166], ["Ga", 0.3333, 0.1667, 0.1166], ["Ga", 0.5, 0.5, 0.1166], ["Ga", 0.6667, 0.8333, 0.1166], ["Ga", 0.5, 0.0, 0.1166], ["Ga", 0.6667, 0.3333, 0.1166], ["Ga", 0.8333, 0.6667, 0.1166], ["Ga", 0.8333, 0.1667, 0.1166], ["N", 0.1667, 0.6667, 0.1309], ["N", 0.3333, 1.0, 0.1309], ["N", 0.1667, 0.1667, 0.1309], ["N", 0.3333, 0.5, 0.1309], ["N", 0.5, 0.8333, 0.1309], ["N", 0.5, 0.3333, 0.1309], ["N", 0.6667, 0.6667, 0.1309], ["N", 0.8333, 1.0, 0.1309], ["N", 0.6667, 0.1667, 0.1309], ["N", 0.8333, 0.5, 0.1309], ["N", 0.0, 0.8333, 0.1309], ["N", 1.0, 0.3333, 0.1309], ["Ga", 0.1667, 0.6667, 0.1749], ["Ga", 0.3333, 1.0, 0.1749], ["Ga", 0.1667, 0.1667, 0.1749], ["Ga", 0.3333, 0.5, 0.1749], ["Ga", 0.5, 0.8333, 0.1749], ["Ga", 0.5, 0.3333, 0.1749], ["Ga", 0.6667, 0.6667, 0.1749], ["Ga", 0.8333, 1.0, 0.1749], ["Ga", 0.6667, 0.1667, 0.1749], ["Ga", 0.8333, 0.5, 0.1749], ["Ga", 0.0, 0.8333, 0.1749], ["Ga", 1.0, 0.3333, 0.1749], ["N", 0.0, 0.5, 0.1892], ["N", 0.1667, 0.8333, 0.1892], ["N", 0.0, 0.0, 0.1892], ["N", 0.1667, 0.3333, 0.1892], ["N", 0.3333, 0.6667, 0.1892], ["N", 0.3333, 0.1667, 0.1892], ["N", 0.5, 0.5, 0.1892], ["N", 0.6667, 0.8333, 0.1892], ["N", 0.5, 0.0, 0.1892], ["N", 0.6667, 0.3333, 0.1892], ["N", 0.8333, 0.6667, 0.1892], ["N", 0.8333, 0.1667, 0.1892], ["Ga", 0.0, 0.5, 0.2331], ["Ga", 0.1667, 0.8333, 0.2331], ["Ga", 0.0, 0.0, 0.2331], ["Ga", 0.1667, 0.3333, 0.2331], ["Ga", 0.3333, 0.6667, 0.2331], ["Ga", 0.3333, 0.1667, 0.2331], ["Ga", 0.5, 0.5, 0.2331], ["Ga", 0.6667, 0.8333, 0.2331], ["Ga", 0.5, 0.0, 0.2331], ["Ga", 0.6667, 0.3333, 0.2331], ["Ga", 0.8333, 0.6667, 0.2331], ["Ga", 0.8333, 0.1667, 0.2331], ["N", 0.1667, 0.6667, 0.2475], ["N", 0.3333, 1.0, 0.2475], ["N", 0.1667, 0.1667, 0.2475], ["N", 0.3333, 0.5, 0.2475], ["N", 0.5, 0.8333, 0.2475], ["N", 0.5, 0.3333, 0.2475], ["N", 0.6667, 0.6667, 0.2475], ["N", 0.8333, 1.0, 0.2475], ["N", 0.6667, 0.1667, 0.2475], ["N", 0.8333, 0.5, 0.2475], ["N", 0.0, 0.8333, 0.2475], ["N", 1.0, 0.3333, 0.2475], ["H", 0.3333, 1.0, 0.2704], ["H", 0.1667, 0.1667, 0.2704], ["H", 0.3333, 0.5, 0.2704], ["H", 0.5, 0.8333, 0.2704], ["H", 0.6667, 0.6667, 0.2704], ["H", 0.6667, 0.1667, 0.2704], ["H", 0.8333, 0.5, 0.2704], ["H", 0.0, 0.8333, 0.2704], ["H", 1.0, 0.3333, 0.2704], ["O", 0.3279, 0.1919, 0.9573], ["O", 0.6173, 0.4485, 0.7808], ["Zr", 0.4548, 0.8512, 0.877], ["Hf", 0.6492, 0.4885, 0.696], ["O", 0.905, 0.6166, 0.8542], ["N", 0.1055, 0.8323, 0.8192], ["Hf", 0.4513, 0.8465, 0.7621], ["O", 0.596, 0.4402, 0.8433], ["Hf", 0.8658, 0.7816, 0.874], ["Hf", 0.9868, 0.2984, 0.699], ["Hf", 0.5243, 0.6896, 0.9366], ["O", 0.3493, 0.6632, 0.7832], ["Hf", 0.4293, 0.3342, 0.8059], ["O", 0.3189, 0.9038, 0.7801], ["O", 0.1374, 0.5617, 0.8382], ["N", 0.3632, 0.6805, 0.9574], ["O", 0.7133, 0.3597, 0.9593], ["O", 0.7475, 0.3801, 0.9037], ["O", 0.1592, 0.8565, 0.9596], ["O", 0.9737, 0.9937, 0.9596], ["O", 0.5753, 0.0841, 0.8788], ["Hf", 0.0042, 0.8447, 0.9377], ["O", 0.9429, 0.0562, 0.7885], ["O", 0.8549, 0.1219, 0.7226], ["Hf", 0.48, 0.1604, 0.697], ["Hf", 0.1277, 0.9618, 0.6978], ["Hf", 0.5782, 0.2676, 0.871], ["O", 0.8267, 0.4452, 0.7954], ["O", 0.7798, 0.748, 0.8325], ["O", 0.1741, 0.1307, 0.722], ["O", 0.1444, 0.3997, 0.7927], ["N", 0.5004, 0.0051, 0.6726], ["O", 0.7583, 0.3045, 0.8457], ["Hf", 0.1316, 0.1617, 0.7648], ["Hf", 0.7824, 0.1547, 0.8621], ["Hf", 0.1871, 0.5157, 0.7524], ["O", 0.3049, 0.1441, 0.6721], ["O", 0.3484, 0.6833, 0.6705], ["O", 0.3396, 0.8845, 0.8454], ["Hf", 0.5054, 0.6711, 0.6947], ["O", 0.6343, 0.174, 0.7242], ["Hf", 0.3159, 0.5575, 0.8213], ["N", 0.6798, 0.6406, 0.898], ["O", 0.6796, 0.8384, 0.9626], ["O", 0.4732, 0.3215, 0.7186], ["O", 0.9826, 0.2499, 0.8429], ["O", 0.9993, 0.9712, 0.6703], ["N", 0.4764, 0.496, 0.6737], ["Zr", 0.6682, 0.4815, 0.9285], ["O", 0.8341, 0.2385, 0.7841], ["O", 0.826, 0.1725, 0.6684], ["O", 0.5288, 0.5154, 0.9574], ["Hf", 0.9755, 0.4068, 0.811], ["O", 0.0723, 0.584, 0.7795], ["O", 0.6597, 0.8504, 0.6726], ["O", 0.6338, 0.8293, 0.7742], ["O", 0.1538, 0.3181, 0.6739], ["O", 0.3244, 0.3139, 0.7685], ["Zr", 0.5033, 0.5245, 0.8735], ["O", 0.312, 0.3845, 0.8419], ["Hf", 0.9677, 0.8976, 0.808], ["O", 0.0222, 0.4989, 0.9574], ["O", 0.1744, 0.2026, 0.8945], ["N", 0.8263, 0.6197, 0.6733], ["Zr", 0.6698, 0.2738, 0.7671], ["Zr", 0.1191, 0.7782, 0.7666], ["Hf", 0.7739, 0.5605, 0.8192], ["O", 0.8399, 0.7114, 0.782], ["O", 0.6204, 0.3193, 0.6694], ["O", 0.8314, 0.1653, 0.9603], ["Hf", 0.2006, 0.5609, 0.9261], ["Zr", 0.6378, 0.6433, 0.769], ["O", 0.5155, 0.8522, 0.7192], ["O", 0.1663, 0.8176, 0.6703], ["O", 0.1919, 0.3648, 0.955], ["O", 0.605, 0.8675, 0.9097], ["Hf", 0.3312, 0.8333, 0.6939], ["O", 0.3649, 0.5216, 0.9091], ["O", 0.1269, 0.3143, 0.7343], ["O", 0.6348, 0.6412, 0.7242], ["O", 0.0214, 0.4635, 0.7251], ["O", 0.3202, 0.9866, 0.717], ["O", 0.7013, 0.9955, 0.8341], ["O", 0.0946, 0.9569, 0.7686], ["O", 0.0391, 0.7743, 0.7235], ["Hf", 0.8694, 0.335, 0.9311], ["O", 0.3525, 0.5367, 0.7243], ["O", 0.4836, 0.1893, 0.7911], ["O", 0.8344, 0.1544, 0.905], ["O", 0.5906, 0.0429, 0.7742], ["O", 0.4043, 0.1747, 0.8462], ["Hf", 0.3027, 0.3381, 0.7067], ["O", 0.0377, 0.7938, 0.8955], ["Zr", 0.1287, 0.7223, 0.86], ["Hf", 0.7504, 0.0301, 0.7915], ["Hf", 0.3042, 0.3074, 0.9276], ["O", 0.9898, 0.4672, 0.6707], ["O", 0.9858, 0.9811, 0.8513], ["Hf", 0.1258, 0.1904, 0.852], ["O", 0.0299, 0.427, 0.9036], ["O", 0.8906, 0.9129, 0.9082], ["O", 0.1997, 0.1348, 0.8128], ["O", 0.2564, 0.7281, 0.7358], ["O", 0.8451, 0.6724, 0.9562], ["O", 0.4483, 0.6774, 0.855], ["O", 0.4877, 0.5514, 0.803], ["Hf", 0.9505, 0.5856, 0.7016], ["Hf", 0.3097, 0.0097, 0.8165], ["N", 0.2678, 0.7278, 0.8957], ["Hf", 0.8046, 0.9964, 0.9331], ["Hf", 0.6857, 0.0289, 0.6974], ["N", 0.4908, 0.3598, 0.9015], ["O", 0.7786, 0.47, 0.7261]]}, "definitions": "The barrier for holes is the channel's valence edge less the insulator's, and that for electrons is the insulator's conduction edge less the channel's. By our own rule, the glass's valence edge passes over one filled level for every 20 anions, which in oxides usually puts it 0.2 to 0.7 eV under the highest, and with nitrogen can put it further. Its conduction edge passes over up to as many empty levels that are spread over fewer than ten atoms.", "run_times": ["r²SCAN and HSE06 on the channel's crystal (4 atoms): 11 s on 16 vCPUs (Intel Xeon).", "melt, quench and vibrations of the glass with PET-MAD, 6 runs (102 atoms): 1,364 to 1,924 s each on 4 vCPUs (AMD EPYC, Intel Xeon).", "r²SCAN relaxation of the glass in the DFT code, 6 runs (102 atoms): 224 to 670 s each on 16 vCPUs (Intel Xeon).", "levels of the glass in the DFT code, once with HSE06 and twice with dielectric-dependent PBE0, 6 runs (102 atoms): 634 to 1,462 s each on 16 vCPUs (Intel Xeon).", "melt and quench of the insulator on the channel with PET-MAD, 10 runs (281 atoms): 1,383 to 2,336 s each on 16 vCPUs (AMD EPYC, Intel Xeon).", "r²SCAN relaxation of the stack in the DFT code, 10 runs (371 atoms): 406 to 1,222 s each on 16 vCPUs (Intel Xeon)."]}